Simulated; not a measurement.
{"material": "Cmcm ZrGe₂(010) on Pm-3m VRh₃(100)", "family": "joints between two conductors", "design": {"substrate": "VRh3", "film": "ZrGe2", "fit": 1}, "method": "One abrupt interface between two stoichiometric slabs in vacuum, at 0 K, with the film strained to the substrate. Indices are on the axes of each space group's standard setting. Each crystal was relaxed beforehand in r²SCAN+rVV10 in VASP. The learned potential PET-MAD ranked its faces and endings, and with D3 chose the arrangement, and but for magnetic metals and some other magnets set the film's thinning and inner displacements and each slab's far face, which DFT holds as they are. r²SCAN+rVV10 in our DFT code (PAW, 480 eV, dipole correction) relaxed up to 6 Å on each side of the interface, and the same atoms of each slab alone, for up to three pairs of endings. The values are those of the pair with the highest work of separation less the cost of its two cuts, which is the potential's less what the bare slabs gain in DFT.", "check_against_measurements": {"summary": "The works were compared with published values for 30 pairs. The 6 pairs of solid elements, whose values rest on estimated surface energies, were 0.27 J/m² off (root mean square), but the 24 of a metal on a carbide, nitride or boride, mostly measured as liquid drops and then raised by 28% (the median by which the solid metals' calculated surface energies exceed their liquids' measured surface tensions), were 1.3 J/m² too high on average, and their differences hardly beat predicting none (1.15 against 1.26 J/m²). The work functions of 41 faces, nearly all of elements, were 0.31 eV off, and 0.11 eV too low on average. Works between other compounds, and the distance, are unchecked. About a fifth of the library was added after this comparison: most of its magnets, ordered alloys and semimetals, every crystal of over 24 atoms, and those with Pr, Nd or a noble gas.", "properties": {"work of separation": {"bar": "missed, with an error in a change of 1.18 J/m², against a bar of 0.45 and 1.44 for predicting no change", "least_change_taken_as_resolved": "1.45 J/m²"}, "contact potential": {"bar": "missed, with an error in a change of 0.41 eV, against a bar of 0.30 and 0.82 for predicting no change", "least_change_taken_as_resolved": "0.45 eV"}}}, "warnings": ["Nothing tests how far the two crystals would react in time, or whether this interface could be grown. Other faces, endings or oxygen contents can give very different values."], "substrate": {"formula": "VRh3", "space_group": "Pm-3m", "lattice_lengths_A": [3.769, 3.769, 3.769], "face": "(100)", "cells_in_the_ending": 1, "outer_planes_before_relaxing": "VRh, Rh₂ at 1.9 Å", "on_the_relaxed_bare_face": "each element's outermost atom lies at a depth of 0.0 Å for Rh and 0.3 Å for V", "bare_work_function_eV": 5.02}, "film": {"formula": "ZrGe2", "space_group": "Cmcm", "lattice_lengths_A": [3.81, 15.131, 3.762], "face": "(010)", "cells_in_the_ending": 1, "outer_planes_before_relaxing": "Ge, Zr at 0.7 Å, Ge₂ at 2.9 Å", "on_the_relaxed_bare_face": "each element's outermost atom lies at a depth of 0.0 Å for Ge and 0.6 Å for Zr", "note": "The lattice lengths are the unstrained crystal's, and the bare levels the strained film's.", "bare_work_function_eV": 4.29}, "fit": "1 cell of ZrGe₂(010) on 1 of VRh₃(100), with [100] along [010], in 14.2 Å² and 28 atoms; the film is strained by +0.2% and −1.1% in the plane and +0.5% along its normal", "values": {"work_of_separation_J_per_m2": 5.42, "shortest_distance_across_A": 2.49, "contact_potential_eV": -0.73}, "standard_errors": {}, "definitions": {"work_of_separation_J_per_m2": "The energy to part the interface into two relaxed slabs, with the film still strained.", "shortest_distance_across_A": "The shortest distance between an atom of the substrate and one of the film.", "contact_potential_eV": "The film's work function less the substrate's, on the bare faces that join."}, "search": ["the learned potential PET-MAD, with D3's dispersion, relaxed 48 placings of 6 pairs of endings, and has a work of separation of 5.49 J/m² for this one", "VRh₃ ends, before relaxing and in one cell of its face, in VRh, Rh₂ at 1.9 Å", "ZrGe₂ ends, before relaxing and in one cell of its face, in Ge, Zr at 0.7 Å, Ge₂ at 2.9 Å"], "other_endings": ["in the same DFT with VRh₃ ending in Rh₂, VRh at 1.9 Å, which ranks 0.36 J/m² behind: contact potential −0.40 eV and work of separation 5.07 J/m², with a bare work function of 4.69 eV for VRh₃ and Ge–Rh nearest across (its joined cell's furthest atom, of Ge, moved 0.13 Å)", "in the same DFT with ZrGe₂ ending in Ge₂, Zr at 2.2 Å, Ge at 2.9 Å, which ranks 0.49 J/m² behind: contact potential +0.26 eV and work of separation 4.89 J/m², with a bare work function of 5.28 eV for ZrGe₂ and Ge–Rh nearest across (its joined cell's furthest atom, of V, moved 0.27 Å)"], "bonding": "shortest distance across 2.49 Å (Ge–Rh, the film's atom first); contacts within 1.17 times their covalent radii and 0.7 Å of both atoms' shortest: Ge–Rh 14.1 per nm² at 2.49 Å, Ge–V 14.1 per nm² at 2.63 Å, Zr–Rh 14.1 per nm² at 3.12 Å, Zr–V 14.1 per nm² at 3.29 Å", "structure": {"cell_A": [[3.769, 0.0, 0.0], [0.0, 3.769, 0.0], [0.0, 0.0, 43.2]], "symbols": "Rh Rh V Rh Rh Rh V Rh Rh Rh V Rh Rh Rh V Rh Ge Zr Ge Ge Zr Ge Ge Zr Ge Ge Zr Ge", "substrate_atoms": 16, "positions_from_the_learned_potential_A": [[0.0, 1.89, 7.51], [1.89, 3.77, 7.51], [0.0, 0.0, 9.2], [1.88, 1.88, 9.28], [3.77, 1.88, 11.17], [1.88, 0.0, 11.17], [0.0, 0.0, 13.01], [1.88, 1.88, 13.01], [0.0, 1.88, 14.89], [1.88, 0.0, 14.89], [0.0, 0.0, 16.7], [1.88, 1.88, 16.77], [3.77, 1.88, 18.67], [1.88, 0.0, 18.66], [0.0, 0.0, 20.37], [1.88, 1.89, 20.58], [1.89, 1.88, 35.69], [3.77, 0.0, 34.99], [1.89, 0.0, 32.82], [0.0, 1.89, 32.82], [1.89, 1.89, 30.63], [0.0, 0.0, 29.89], [0.0, 1.88, 28.14], [1.88, 3.77, 27.4], [0.0, 3.77, 25.22], [1.89, 1.88, 25.21], [0.0, 1.88, 23.05], [1.89, 0.0, 22.2]], "relaxed_positions_A": [[0.0, 1.89, 7.51], [1.89, 3.77, 7.51], [0.0, 0.0, 9.2], [1.88, 1.88, 9.28], [3.77, 1.88, 11.17], [1.88, 0.0, 11.17], [0.0, 0.0, 13.01], [1.88, 1.88, 13.01], [0.0, 1.88, 14.89], [1.88, 0.0, 14.89], [0.0, 0.0, 16.68], [1.88, 1.88, 16.78], [3.77, 1.88, 18.7], [1.88, -0.0, 18.69], [-0.0, -0.0, 20.38], [1.88, 1.88, 20.58], [1.89, 1.89, 35.73], [3.77, 0.0, 35.03], [1.89, 0.0, 32.87], [0.0, 1.89, 32.87], [1.89, 1.89, 30.67], [0.0, 0.0, 29.93], [0.0, 1.88, 28.18], [1.88, 3.77, 27.44], [0.0, 3.77, 25.24], [1.88, 1.88, 25.25], [0.0, 1.88, 23.07], [1.88, -0.0, 22.22]], "largest_force_eV_per_A": 0.025}, "run_times": ["structure search with the learned potential PET-MAD and D3 (28 atoms): 95 s on 16 vCPUs (AMD EPYC).", "r²SCAN+rVV10 relaxation of a slab in our DFT code, 7 runs (12 to 28 atoms): 15 to 39 s each on 16 vCPUs (AMD EPYC, Intel Xeon).", "r²SCAN+rVV10 single point of a slab in our DFT code, 7 runs (12 to 28 atoms): 12 to 56 s each on 16 vCPUs (AMD EPYC, Intel Xeon)."]}